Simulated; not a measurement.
{"formula": "Ba3Sb2O", "space_group": "Pbam", "property": "point defect", "of": {"defect": "Cl on O's site"}, "method": {"name": "r²SCAN+rVV10 supercell at one k-point, searched from several starting structures in PBEsol, relaxed in VASP, given its energies by single points in our DFT code, corrected for its size, and set against HSE06's band edges", "program": "VASP 6.6.1 for the supercells' structures, with our DFT code for their energies, our DFT code for the band edges and the permittivity, and pydefect 0.10.1 for the correction", "known_error": "Twenty donors' levels were 0.15 eV from measured ones on average, but the seven deeper than 0.1 eV were 0.4 off and the worst 1.4; formation energies were 0.5 eV off for Schottky and Frenkel pairs, nearly all in halides, and a like calculation of neutral oxygen vacancies was 0.8 eV off. All those tests but the oxygen vacancies' had VASP's energies for the supercells, and not our DFT code's. The cells weren't relaxed again in our DFT code, which would usually change the energies only slightly."}, "notes": ["Charges from +1 to −1 were calculated, in a supercell of 48 atoms whose images lie 10.2 Å apart. There, at one mean-value k-point, away from Γ, VASP relaxed ten defect structures with PBEsol, and then, with r²SCAN+rVV10, the best at each charge that the defect held. A relaxation stops, often at its first step in the second functional, once it is predicted to gain under 4 meV more in the first or 8 meV in the second, and that gain is counted. One that runs out of steps may have up to 50 meV left. The size correction (after Kumagai and Oba) uses a static permittivity of 15.3 to 17.3 by axis.", "Only the nearest neighbours are listed, so longer bonds may be left out.", "The remaining notes are on the crystal's structure and ground state.", "Without spin–orbit coupling, a narrow gap in r²SCAN+rVV10 of a compound of Sb, Te, Hg or Tl can be too wide as well as too narrow."], "caution": "Some of these results are doubtful; see the notes after them.", "values": {"host_band_gap_eV": 0.95, "stable_charges": [1, 0], "further_charges_may_be_stable": true, "transition_levels": [{"charges": "+1/0", "above_valence_band_eV": null, "below_conduction_band_eV": null}], "formation_energy_with_fermi_level_at_valence_band_top_eV": {"+1": -0.35, "0": null}, "formation_energy_with_fermi_level_in_mid_gap_eV": 0.12, "growth_for_these_energies": {"favours_the_defect": "most", "chemical_potentials_from_elements_at_0_K_eV": {"Cl": -3.6, "O": -3.77}, "in_equilibrium_with": ["solid Ba₅Sb₄ from the Materials Project", "solid Ba₃Sb₄ (structure by analogy)", "solid Ba₄OCl₆ from the Materials Project"]}, "unpaired_electrons": {"+1": 0, "0": 1}}, "structure": {"cell": {"a": 12.45, "b": 12.689, "c": 5.087}, "sites": [["Ba", "4g", 0.0289, 0.1734, 0], ["Ba", "4g", 0.1812, 0.5157, 0], ["Ba", "4h", 0.2445, 0.7391, 0.5], ["Sb", "4h", 0.0121, 0.3879, 0.5], ["Sb", "4h", 0.1121, 0.9785, 0.5], ["O", "4g", 0.2299, 0.1942, 0]], "relaxed_in": "r²SCAN+rVV10", "starting_structure": "a measured one from the Crystallography Open Database"}, "ground_state": {"method": "r²SCAN+rVV10", "program": "our DFT code", "energy_above_hull_meV_per_atom": 0, "magnetic_order": "none"}, "notes_on_the_results": {"notes": ["Aligned by the mean electrostatic potential, HSE06's valence-band top lies 0.20 eV below r²SCAN+rVV10's, and its conduction-band bottom 0.17 eV above r²SCAN+rVV10's, whose gap is 0.59 eV with the supercell's settings. These values leave out spin–orbit coupling, which narrows the ground state's gap by 0.05 eV. Unless it is said below, a deep level stays put while those edges move, so its depth changes by that edge's shift.", "The formation energies and levels are from single points in our DFT code with r²SCAN+rVV10, at the same k-point, on the structures that VASP relaxed: the perfect cell's and the defect's at a charge of +1, and also as the trapped electron distorts it. The elements' energies are our DFT code's too, as the chemical potentials are. The structures, the spins, the orbitals that decide which states count and the relaxation that follows a capture are VASP's. So are r²SCAN's own gap and band edges above.", "It isn't known whether the defect can turn negative.", "At a charge of +1, it has 5 Ba at 2.93 to 3.54 Å, where O had 4 Ba at 2.52 to 2.63 Å, and lies 0.6 Å off the site. At a charge of 0 the defect has the localised electron. It is shared by two Sb that were already bonded, and hold 27% of its orbital each. Their bond lengthens from 2.86 to 3.17 Å. The first Sb's 8 bonds to Ba, of 3.56 to 3.76 Å, change by between −0.14 and +0.02 Å.", "The following capture's numbers are only for information, and aren't settled, since the energy of one of its two charges isn't. At a charge of 0 the defect can capture a hole from the valence-band top, which frees 0.67 eV. The atoms then move, by 3.5 amu^½ Å in mass-weighted distance, and give 0.45 eV to phonons, so the emission peaks at 0.22 eV. Of that relaxation, 0.11 eV is the correction for the cell's size, mostly for the ions' polarisation beyond it. The motion and its forces are only those within the cell. By the forces that set off that motion, the phonons' mean energy is 18 meV, and so the Huang–Rhys factor is 25. That makes the band 0.21 eV wide at half its height in the cold, and 0.37 eV at 300 K. The two states' parabolas cross 0.03 eV up, which is the classical barrier to capture without light. Any error in HSE06's gap passes into these energies.", "At a charge of −1 the extra electrons spread widely from each of the search's usual starting structures that settled in PBEsol, whose conduction band lies too low. So four distorted starting structures were relaxed again at a k-point where that band lies 0.11 eV higher. None gave a settled structure with those electrons localised in the gap. A DX centre isn't ruled out.", "At a charge of 0 the electron is loosely trapped. In our tests such ones came out up to 1.1 eV deeper than in HSE06, so that charge's energy and levels aren't settled.", "These numbers aren't settled, and are only for information. With the Fermi level at the valence-band top, the formation energy came out at 0.31 eV at a charge of 0. A localised carrier's energy is from an orbital of the distorted cell without it, and moves with its band edge from r²SCAN to HSE06. Counted from the valence-band top, the runs put the level (+1/0) at 0.67 eV.", "Cl₂ and O₂ are taken as no richer than at 1000 K and 1 bar, and all else is at 0 K. With the Fermi level less than 0.35 eV above the valence-band top its energy is below zero, so it would form until it had pushed the Fermi level back. The supercell's shape and volume were held, and the strain around this Cl reaches its images, so the formation energies may be too high or too low."]}, "run_times": {"this_property": ["Our DFT code, r²SCAN single point (24 atoms, 12 k-points): 23 s on 4 vCPUs (AMD EPYC).", "Our DFT code, r²SCAN single point (24 atoms, 72 k-points): 17 s on 16 vCPUs (AMD EPYC).", "Our DFT code, r²SCAN single point with band energies, 4 runs (24 atoms, 32 k-points): from 22 s (bands at 34 k-points) to 46 s (bands at 67 k-points) on 16 vCPUs (AMD EPYC), summing to 1.9 min.", "Our DFT code, HSE06 single point with band energies (24 atoms, 8 k-points, bands at 4 k-points): 3.8 min on 32 vCPUs (AMD EPYC).", "Our DFT code, r²SCAN single point with band energies (24 atoms, 32 k-points, bands at 4 k-points): 16 s on 16 vCPUs (AMD EPYC).", "Our DFT code, r²SCAN DFPT Γ-point phonons, permittivity and Born charges with their ground state (24 atoms, 72 k-points, further k-points of its own for the field's response): 7.5 min on 16 vCPUs (AMD EPYC).", "pydefect, finite-size charge corrections, 20 runs: 2 to 4 s each on 4 vCPUs, summing to 48 s.", "Our DFT code, r²SCAN+rVV10 single point, 3 runs (48 atoms, 1 k-point): from 57 s to 67 s (both of those: charged cell) on 4 vCPUs (Intel Xeon), summing to 3.1 min.", "Our DFT code, r²SCAN+rVV10 single point with band energies, 2 runs (24 atoms, 32 k-points): 1.7 min (bands at 12 k-points) and 1.9 min (bands at 4 k-points) on 4 vCPUs (Intel Xeon).", "Its runs, timed or not, include those on the perfect crystal, and any on an element, but not those behind its hull of competing phases."]}}